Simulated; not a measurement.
{"subject": "Segregation of F to the coincidence interface of Mo(110) with Ru(0001)", "series": ["Guests at the coincidence interface of Mo(110) with Ru(0001), in which the guest changes", "F at the interfaces of Mo (bcc), in which the other material or the faces that meet changes"], "method": "Plane-wave PAW r²SCAN, at a cutoff of 570 eV, with no spin–orbit coupling, zero-point energy or entropy. The periodic cell has 154 sites and one guest for every 1.05 nm² of the interface, 9.5 Å from its images. Its size is fixed, and its second interface, whose atoms are held, is 13.3 Å away across the Mo. The learned potential PET-MAD proposed forms at the interface from 96 starts. r²SCAN relaxed 7 of those forms, mostly the likeliest to be lowest. The perfect crystal, in a cell of 128 sites, was searched likewise. The starts had the guest both on sites and in holes, and an atom that it replaces goes to the perfect crystal. A guest beside a vacancy wasn't tried, and a large one may lie lower there. Nor was it tried on the sites of the Ru or inside that, where it may lie lower. Relaxations ran to 0.015 eV/Å, looser than the program's default, on 4 k-points with a Gaussian smearing of 0.25 eV. Each energy is a single point on 24 k-points, at a smearing of 0.15 eV, with a search for lower electronic states, extrapolated to no smearing. In those the program solves a few k-points and interpolates to the rest, which isn't its default, and the search's trials take a coarser mesh. The other cells' meshes are about as dense. The other methods are such single points on r²SCAN's lowest structures, scaled to their own volume of Mo: PBEsol (510 eV, lengths × 0.9932) and RPBE (510 eV, lengths × 1.008). Neighbours are an element's atoms up to 1.25 times as far as its nearest. A segregation energy is a form's energy less that of the guest's lowest form in the perfect crystal, so a negative one means that the interface binds it. Whether the guest would dissolve or precipitate isn't tested.", "known_errors": "In our tests on 6 cases at interfaces, twice the area moved the lowest segregation energy by 0.04 eV on average (8% of the mean size, and at most 0.11 eV), and the change in the work of separation by 0.07 eV on average (8% of the mean size, and at most 0.18 eV). Harder searches on other potentials found a form over 0.05 eV lower, in the bulk or at the interface, in none of 20 random cases, and on the faces in 4 of 20. None of those tests had a compound wire or SiO2. ", "lab_check": "Too few measurements could be compared to pass or fail our segregation energies at interfaces. Against the only one, a loosely measured enthalpy at Al's interface with Al₂O₃, r²SCAN bound the guest too weakly, by 57% of the measured size.", "clean_interface": {"method": "r²SCAN", "surface_cells_of_wire_and_partner": [15, 16], "angle_between_their_shortest_lattice_vectors_deg": 24.7, "wire_strain_percent": 0, "partner_principal_strains_percent": [3.0, 0.9], "wire_thickness_A": 13.3, "partner_thickness_A": 8.6, "wire_atoms_in_a_full_layer": 15, "wire_atoms_added_at_the_interface": 0, "wires_outer_layers": [{"atoms": 15, "spacing_from_the_partners_first_layer_A": 2.27}], "pairs_across_the_interface": {"Mo-Ru": {"shortest_A": 2.43, "within_3.6_A": {"pairs_per_nm2": 51.3, "mean_A": 2.94}}}, "work_of_separation_J_m2": 4.95, "work_of_parting_one_layer_within_the_wire_J_m2": 5.99, "found_by": "learned potentials' searches over translations and the number of the wire's atoms, with the lowest forms relaxed in r²SCAN. The orientation and termination were chosen, and the interface was kept sharp."}, "in_the_perfect_crystal": [{"form": "in place of Mo", "r²SCAN": {"site_without_the_guest": {"neighbours": "14 Mo at a mean 2.91 Å", "Voronoi_volume_A3": 15.6}, "guest_off_that_site_A": 1.08, "guest_to_neighbours_A": {"Mo": [2.16, 2.32, 2.32, 2.33, 2.33]}, "guest_Voronoi_volume_A3": 14.8, "largest_move_of_the_host_A": 0.09, "guest_Bader_charge_e": -0.79}}, {"form": "interstitial", "r²SCAN": {"nearest_site_of_the_clean_cell_A": 1.76, "guest_to_neighbours_A": {"Mo": [2.03, 2.03, 2.03, 2.03]}, "guest_Voronoi_volume_A3": 11.0, "largest_move_of_the_host_A": 0.28, "guest_Bader_charge_e": -0.82, "above_the_lowest_eV": 0.34}}], "at_the_interface": [{"form": "in place of Mo, 1.2 Å from the plane", "such_places_per_nm2": 1.9, "r²SCAN": {"site_without_the_guest": {"neighbours": "1 Ru at a mean 2.43 Å and 10 Mo at a mean 2.90 Å", "Voronoi_volume_A3": 15.9}, "guest_off_that_site_A": 0.9, "guest_to_neighbours_A": {"Mo": [2.16, 2.21, 2.32, 2.35], "Ru": [2.73, 3.0, 3.13]}, "guest_Voronoi_volume_A3": 14.8, "largest_move_of_the_host_A": 0.16, "guest_Bader_charge_e": -0.78, "segregation_energy_eV": -1.46}}, {"form": "in place of Mo, 1.1 Å from the plane (the roomiest site)", "such_places_per_nm2": 0.95, "r²SCAN": {"site_without_the_guest": {"neighbours": "1 Ru at a mean 2.43 Å and 10 Mo at a mean 2.90 Å", "Voronoi_volume_A3": 15.9}, "guest_off_that_site_A": 1.3, "guest_to_neighbours_A": {"Mo": [2.18, 2.27, 2.37, 2.4], "Ru": [2.45]}, "guest_Voronoi_volume_A3": 15.0, "largest_move_of_the_host_A": 0.23, "guest_Bader_charge_e": -0.79, "segregation_energy_eV": -1.32}}, {"form": "in place of Mo, 0.8 Å from the plane", "such_places_per_nm2": 1.9, "r²SCAN": {"site_without_the_guest": {"neighbours": "2 Ru at a mean 2.72 Å and 10 Mo at a mean 2.90 Å", "Voronoi_volume_A3": 15.7}, "guest_off_that_site_A": 0.85, "guest_to_neighbours_A": {"Ru": [2.09], "Mo": [2.15, 2.22]}, "guest_Voronoi_volume_A3": 15.5, "largest_move_of_the_host_A": 0.15, "guest_Bader_charge_e": -0.75, "segregation_energy_eV": -0.94}}, {"form": "in place of Mo, 0.8 Å from the plane", "such_places_per_nm2": 1.9, "r²SCAN": {"site_without_the_guest": {"neighbours": "3 Ru at a mean 2.82 Å and 10 Mo at a mean 2.90 Å", "Voronoi_volume_A3": 15.6}, "guest_off_that_site_A": 0.89, "guest_to_neighbours_A": {"Ru": [2.08], "Mo": [2.16, 2.16]}, "guest_Voronoi_volume_A3": 15.4, "largest_move_of_the_host_A": 0.21, "guest_Bader_charge_e": -0.75, "segregation_energy_eV": -0.9}}, {"form": "interstitial, 0.2 Å from the plane", "such_places_per_nm2": 1.9, "r²SCAN": {"nearest_site_of_the_clean_cell_A": 1.73, "guest_to_neighbours_A": {"Mo": [2.1, 2.1, 2.14], "Ru": [2.2, 2.42, 2.44]}, "guest_Voronoi_volume_A3": 11.1, "largest_move_of_the_host_A": 0.38, "guest_Bader_charge_e": -0.8, "segregation_energy_eV": -0.82}}, {"form": "interstitial, 0.2 Å from the plane", "such_places_per_nm2": 1.9, "r²SCAN": {"nearest_site_of_the_clean_cell_A": 1.75, "guest_to_neighbours_A": {"Mo": [2.05, 2.15, 2.18], "Ru": [2.21, 2.34, 2.48]}, "guest_Voronoi_volume_A3": 11.2, "largest_move_of_the_host_A": 0.3, "guest_Bader_charge_e": -0.8, "segregation_energy_eV": -0.8}}, {"form": "in place of Mo, 0.8 Å from the plane (the tightest site)", "such_places_per_nm2": 1.9, "r²SCAN": {"site_without_the_guest": {"neighbours": "3 Ru at a mean 2.77 Å and 10 Mo at a mean 2.89 Å", "Voronoi_volume_A3": 15.3}, "guest_off_that_site_A": 0.89, "guest_to_neighbours_A": {"Ru": [2.1], "Mo": [2.13, 2.13]}, "guest_Voronoi_volume_A3": 15.1, "largest_move_of_the_host_A": 0.16, "guest_Bader_charge_e": -0.75, "segregation_energy_eV": -0.66}}], "lowest_form": {"segregation_energy_eV": {"r²SCAN": -1.46, "PBEsol": -1.33, "RPBE": -1.35}, "agreement": "The methods agree on the sign. In r²SCAN, PBEsol and RPBE the interface binds the guest. They span 0.13 eV, or 9% of the largest."}, "cohesion": {"method": "The cell is parted between its two materials by 13 Å of vacuum, with a dipole correction, and relaxed. The change in the work of separation is the guest's energy on the faces less that in its lowest form at the interface (Rice and Wang's measure), so a positive one strengthens it and a negative one embrittles it. This is ideal brittle parting, with no plasticity, and it matters only as far as the guest gathers there. r²SCAN relaxed 6 of the potential's forms on the faces. The two materials stay joined at the cell's second interface.", "lab_check": "This sort missed its lab check, of the sign of a guest's effect on adhesion. With the guest in the lowest form that counted on either face, r²SCAN (in some cases r²SCAN+rVV10) had the right sign in 12 of 13 cases where it lowers a measured adhesion, and in 6 of 11 where it raises one (3 of 11 before we found values on oxides' faces unsound, and stopped counting them). With the guest kept on the wire's face those were 9 of 13 and 9 of 11. Most of the measurements are loose, and a bare face can be far more reactive than a real one.", "with_the_guest_on_the_face_of_the_wire": {"form": "added, 1.5 Å beyond the outermost plane of the face of Mo", "r²SCAN": {"guest_to_neighbours_A": {"Mo": [2.13, 2.29, 2.3]}, "largest_move_of_the_host_A": 0.1, "guest_Bader_charge_e": -0.75, "change_in_work_function_eV": 0.01, "segregation_energy_eV": -5.28}, "change_in_work_of_separation_eV_per_guest": {"r²SCAN": -3.82, "PBEsol": -3.9, "RPBE": -3.76}, "at_this_coverage": {"r²SCAN": {"J_m2": -0.58, "percent_of_the_clean_work": -11.7}}, "agreement": "The methods agree on the sign. In r²SCAN, PBEsol and RPBE it lowers the work of separation of the interface. They span 0.14 eV, or 4% of the largest."}, "with_the_guest_on_the_face_of_the_other_material": {"form": "added, 1.6 Å beyond the outermost plane of the face of Ru", "r²SCAN": {"guest_to_neighbours_A": {"Ru": [2.24, 2.26, 2.28]}, "largest_move_of_the_host_A": 0.05, "guest_Bader_charge_e": -0.68, "change_in_work_function_eV": 0.14, "segregation_energy_eV": -4.32}, "change_in_work_of_separation_eV_per_guest": {"r²SCAN": -2.86, "PBEsol": -2.98, "RPBE": -2.88}, "at_this_coverage": {"r²SCAN": {"J_m2": -0.44, "percent_of_the_clean_work": -8.8}}, "agreement": "The methods agree on the sign. In r²SCAN, PBEsol and RPBE it lowers the work of this parting, which isn't the easiest. They span 0.12 eV, or 4% of the largest."}}, "structure": {"about": "The lowest form at the interface, relaxed in r²SCAN, in Å, from the guest outwards. The interface is normal to z.", "cell": [[-5.457, -7.718, 0.0], [11.824, -2.573, 0.0], [-0.055, -0.078, 21.991]], "atoms": "F 0.00 0.00 0.00; Mo -1.25 -1.76 0.13; Mo -0.30 -0.40 -2.15; Mo -2.13 0.91 0.12; Mo 1.61 -1.72 0.12; Ru 0.89 0.98 2.39; Ru -1.71 -0.22 2.45; Ru 0.58 -1.89 2.42; Mo 2.42 -0.43 -2.12; Mo -1.24 2.16 -2.12; Mo 1.47 2.12 -2.10; Mo -0.35 3.43 0.13; Mo 3.36 0.80 0.10; Ru -1.40 2.45 2.30; Mo 0.57 -2.99 -2.11; Mo -3.05 -0.44 -2.10; Ru 3.01 -0.64 2.33; Mo 2.36 3.34 0.10; Ru -1.94 -2.95 2.28; Mo -2.15 -3.01 -2.11; Mo -0.40 -4.28 0.12; Mo -3.91 -1.83 0.11; Mo 0.55 0.83 -4.33; Ru 1.09 3.65 2.39; Mo -3.04 3.35 0.13; Mo 4.20 -1.75 0.14; Ru 3.35 2.10 2.35; Ru -0.70 1.08 4.48; Ru -3.84 1.42 2.37; Ru 1.51 -0.52 4.46; Mo -1.27 -1.73 -4.34; Mo 1.47 -1.73 -4.33; Mo -2.18 0.84 -4.33; Mo 2.35 -4.33 0.09; Ru -0.98 -1.68 4.53; Mo 3.31 -3.02 -2.11; Mo -4.89 0.81 0.14; Mo -3.98 2.13 -2.09; Ru -4.23 -1.21 2.44; Ru 2.93 -3.35 2.33; Mo 4.21 2.13 -2.11; Ru 1.79 2.23 4.46; Mo 3.29 0.84 -4.34; Mo -0.36 3.42 -4.34; Ru -3.21 -0.01 4.52; Mo 5.14 -0.45 -2.11; Mo -2.16 4.71 -2.10; Ru 1.35 -3.25 4.50; Ru -0.50 3.78 4.54; Mo 2.36 3.41 -4.33; Ru 5.52 0.31 2.41; Ru 4.00 0.60 4.49; Ru -2.98 2.74 4.51; Mo -0.36 -4.30 -4.33; Mo -4.89 -3.02 -2.10; Ru -3.76 4.21 2.40; Mo -3.99 -1.73 -4.32; Mo 6.08 0.92 0.12; Mo -5.79 -0.45 -2.09; Mo 4.20 -1.73 -4.32; Ru 3.85 -2.09 4.52; Ru -3.46 -2.75 4.50; Mo -3.09 3.42 -4.33; Mo 2.37 -4.30 -4.33; Mo -0.37 -0.45 -6.56; Mo -4.90 0.84 -4.33; Ru 0.91 0.95 6.59; Ru -1.59 -0.22 6.60; Ru -6.38 0.23 2.39; Ru 0.63 -1.84 6.60; Mo -6.68 -1.68 0.14; Mo 2.35 -0.45 -6.56; Mo -1.29 2.12 -6.56; Mo 1.44 2.12 -6.57; Ru 4.31 3.35 4.49; Ru 5.97 3.12 2.40; Ru -1.40 2.49 6.57; Mo 0.53 -3.02 -6.56; Ru -5.48 1.53 4.51; Mo -3.11 -0.45 -6.56; Ru 3.10 -0.69 6.58; Ru -5.75 -1.20 4.52; Ru -1.87 -2.96 6.57; Mo 6.02 0.84 -4.33; Mo -2.20 -3.02 -6.57; Mo 6.93 2.14 -2.12; Ru -6.68 -2.56 2.43; Ru 1.10 3.67 6.59; Ru 3.42 2.06 6.55; Ru -3.90 1.46 6.56; Ru -4.11 -1.30 6.60; Mo 3.26 -3.02 -6.55; Ru 2.95 -3.38 6.55; Mo -4.01 2.12 -6.56; Ru 0.45 -4.56 6.58; Mo 4.17 2.13 -6.56; Ru 6.52 1.67 4.49; Mo -6.72 -1.73 -4.33; Mo 5.09 -0.45 -6.56; Mo -2.19 4.70 -6.56; Ru -3.69 4.16 6.59; Ru 5.61 0.39 6.56; Mo -4.92 -3.02 -6.56; Ru -0.63 1.04 8.70; Mo -5.83 -0.45 -6.56; Ru 1.45 -0.50 8.68; Mo 0.51 0.83 -8.78; Ru -0.95 -1.69 8.78; Mo -1.32 -1.75 -8.79; Mo 1.43 -1.74 -8.78; Mo -2.22 0.82 -8.79; Ru 1.93 2.29 8.65; Ru -6.39 0.24 6.59; Ru -3.16 0.10 8.65; Ru 1.40 -3.26 8.68; Mo 3.24 0.84 -8.79; Mo -0.40 3.40 -8.79; Ru -0.49 3.77 8.78; Ru 4.07 0.58 8.69; Ru -2.97 2.78 8.74; Ru -8.24 -2.27 4.49; Ru -6.65 -2.49 6.61; Mo 2.33 3.39 -8.79; Ru -3.48 -2.73 8.70; Mo 6.90 2.13 -6.56; Mo -0.40 -4.31 -8.80; Mo -4.04 -1.74 -8.78; Ru 3.91 -2.06 8.81; Mo 4.16 -1.73 -8.78; Mo -3.12 3.40 -8.79; Mo 2.34 -4.31 -8.76; Mo -4.94 0.83 -8.79; Ru 4.40 3.36 8.74; Ru -5.49 1.55 8.69; Ru -5.63 -1.28 8.68; Mo 5.98 0.84 -8.79; Ru 6.52 1.64 8.64; Mo -0.40 -0.44 -10.99; Mo 1.26 1.98 10.96; Mo -6.77 -1.73 -8.78; Mo -1.40 2.05 10.96; Mo 2.34 -0.53 10.98; Mo 0.41 -3.10 10.98; Mo -3.23 -0.63 10.96; Mo -2.27 -3.12 10.96; Mo 3.14 -3.14 10.98; Mo 4.05 2.03 10.95; Mo -4.11 2.01 10.95; Mo 5.01 -0.50 10.98; Mo -2.28 4.59 10.98; Ru -8.22 -2.25 8.68; Mo -4.95 -3.01 -10.99; Mo -5.96 -0.45 10.98; Mo 6.87 2.13 10.98"}, "run_times": ["relaxations with the learned potential PET-MAD, which propose the guest's sites, 4 runs (128 to 154 atoms): 80 to 338 s each on 16 vCPUs (AMD EPYC, Intel Xeon).", "r²SCAN relaxation, 3 runs (128 to 129 atoms): 215 to 326 s each on 8 vCPUs (AMD EPYC).", "r²SCAN relaxation, in which at least one calculation stopped for want of memory: 594 s on 8 vCPUs (AMD EPYC).", "r²SCAN relaxation, 11 runs (129 to 155 atoms): 245 to 1,253 s each on 16 vCPUs (AMD EPYC, AMD EPYC 9755, Intel Xeon, Intel Xeon 6975P-C).", "r²SCAN single point, with a search for lower electronic states, in the DFT code, 10 runs (128 to 155 atoms): 343 to 4,808 s each on 16 vCPUs (AMD EPYC, Intel Xeon).", "PBEsol stresses of the perfect crystal, for its lattice, in the DFT code (1 atoms): 5 s on 16 vCPUs (AMD EPYC).", "PBEsol single point, with a search for lower electronic states, in the DFT code, 2 runs (128 atoms): 33 to 34 s each on one H200.", "RPBE stresses of the perfect crystal, for its lattice, in the DFT code (1 atoms): 4 s on 16 vCPUs (AMD EPYC).", "RPBE single point, with a search for lower electronic states, in the DFT code, 2 runs (128 atoms): 18 to 21 s each on one H200.", "r²SCAN single point, with a search for lower electronic states, in the DFT code, in which at least one calculation stopped for want of memory: 130 s on 16 vCPUs (AMD EPYC).", "r²SCAN single point, with a search for lower electronic states, in the DFT code, 3 runs (154 to 155 atoms): 1,229 to 2,888 s each on 32 vCPUs (AMD EPYC, Intel Xeon).", "PBEsol single point, with a search for lower electronic states, in the DFT code, 2 runs (154 atoms): 1,147 to 1,378 s each on 16 vCPUs (Intel Xeon).", "RPBE single point, with a search for lower electronic states, in the DFT code, 2 runs (154 atoms): 758 to 1,210 s each on 16 vCPUs (AMD EPYC).", "r²SCAN relaxation, 7 runs (154 to 155 atoms): 20 to 33 s each on one H100.", "r²SCAN single point, with a search for lower electronic states, in the DFT code, 3 runs (154 to 155 atoms): 140 to 151 s each on one H100.", "PBEsol single point, with a search for lower electronic states, in the DFT code, in which at least one calculation stopped for want of memory, 4 runs: 105 to 203 s each on 16 vCPUs (AMD EPYC, Intel Xeon).", "PBEsol single point, with a search for lower electronic states, in the DFT code, 4 runs (154 to 155 atoms): 829 to 2,090 s each on 32 vCPUs (AMD EPYC 9755, Intel Xeon).", "RPBE single point, with a search for lower electronic states, in the DFT code, in which at least one calculation stopped for want of memory, 4 runs: 99 to 107 s each on 16 vCPUs (Intel Xeon).", "RPBE single point, with a search for lower electronic states, in the DFT code, 4 runs (154 to 155 atoms): 719 to 1,187 s each on 32 vCPUs (AMD EPYC, Intel Xeon)."]}